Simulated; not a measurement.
{"capacitor": "A film of polar (Pca2₁) Hf₀.₅Zr₀.₅O₂ (001), 8 cation planes thick, at +2% strain, between Mo(110) electrodes", "model": "It's a periodic stack at 0 K, which starts as one domain with abrupt, coherent interfaces, though the search may move their outermost anions. One slab of the electrode joins the film's top to the next image's bottom, which shorts the capacitor. The cell's area is 82.4 Å², each plane has 6 of the film's cations, and the electrodes are strained onto it. The alloy is one ordered arrangement, with the same composition in every layer, so its gap can differ from a random alloy's. The strain is biaxial, and counted from the stress-free polar bulk. Below, the bulk is a crystal that is held at the film's lattice in the plane, and relaxed across it. Unless a change is named, the film starts stoichiometric, with each face ending in half of a plane of O, one for each outermost cation. Polarisation is counted from the cubic fluorite's, with every O kept between its two planes of cations.", "method": "Plane-wave PAW DFT in VASP 6.6.1 at 520 eV, with 2 irreducible k-points, Gaussian smearing of 0.15 eV and no spin. For each face the learned potential PET-MAD proposed structures, from a basin-hopping search of the registry and the outermost atoms' places, at one orientation of the electrode. Where it found several low ones, they were ranked by three DFT steps each, in a film of 6 cation planes whose middle was held as in the bulk. The whole stack's atoms and its third cell vector were then relaxed in r²SCAN+rVV10, with PET-MAD proposing the steps. Every other method is a single point on that structure. A barrier is the distance from the Fermi level to the film's band edge, extrapolated to its outermost cations along the straight line of the electrostatic potential at its middle's atoms, whose slope is the field. In a polar (001) fluorite that line is fitted with a tail from each face, which falls to 31% a plane, so its field is the one that the middle would have without the faces' distortions. r²SCAN+rVV10's edges are those of a crystal that repeats the film's middle, on a Γ-centred mesh and without spin–orbit coupling. Each other method's edges are those, moved by its difference from r²SCAN+rVV10 in the bulk. r²SCAN+rVV10, PBEsol, LDA and RPBE, whose gaps are too small, are each self-consistent in the whole stack, as is TASK, whose gap is wider. The values with HSE06's edges keep r²SCAN+rVV10's potential and Fermi level in the stack. The polarisation is the Berry phase of the crystal that repeats the middle, and the displacement field adds the electrons' response to the film's field, by PBEsol's optical permittivity. A layer's offset is null where it lacks a fifth or more of the bulk's anions. A contact is a pair within 1.2 times the sum of its covalent radii, and isn't a bond where anions lie between two metals.", "known_errors": "These ideal interfaces miss our marks against measured ones, which are rough, oxidised and full of defects. Our 52 barriers with HSE06's edges are a mean of 0.6 eV (28%) off, counting three that we couldn't calculate as wholly wrong, and their changes between electrodes 0.47 eV (94%), with 71% of signs right. In GaN the Fermi level always came out too near the valence band, by up to 1.2 eV. In our own tests, HSE06 in the whole stack differed from its edges alone by a mean of 0.15 eV, and by up to 0.7 (25%). An electrode twice as thick moved two stacks' barriers by up to 0.07 eV (3%), and Quantum ESPRESSO matched VASP's PBEsol barriers to a mean of 0.01 eV (under 1%). The barriers' changes on switching also miss our mark. Eight are a mean of 0.7 eV (130%) from measured ones, which is worse than guessing no change. SrRuO₃'s screening length on BaTiO₃ is 2.1 and 3.4 times two measured ones. An electrode twice as thick moved two stacks' changes by 0.05 eV (14 and 10%). Faces of nearly the same energy can have very different barriers, and the search can miss a lower one. Between HfO₂, Hf₀.₅Zr₀.₅O₂ and ZrO₂ on one electrode, beyond the usual shift between those films, 30% of the barriers differed by over 0.25 eV (14% of their mean), and the worst by 2.5 eV, which can reverse the change on switching. So such a difference may come from the face that was found, and not from the film or electrode.", "numerical_checks": "The relaxation took 5 DFT points, and left a largest force of 0.024 eV/Å. With the faces' tails fitted, r²SCAN+rVV10's voltage across the film, as the top's barrier less the bottom's, is 0.14 V, where a plain line gives -0.11. A single point with spin ended with no moment over 0.05 µB. A finer k-mesh moves PBEsol's barriers by up to 0.008 eV (0.2% of its gap), and the voltage across the film from 0.152 to 0.159 V (by 5%).", "the_film's_bulk": {"lattice": "held at the film's in the plane", "atoms_in_its_cell": 12, "that_cell's_r²SCAN+rVV10_edges_A": [5.35, 5.136, 4.998], "angles_deg": [90.0, 90.0, 90.0], "gaps_eV": {"r²SCAN+rVV10": 4.55, "PBEsol": 4.0, "LDA": 3.95, "RPBE": 4.11, "TASK": 5.29, "HSE06": 5.71}, "the_polar_phase's_r²SCAN+rVV10_polarisation_across_the_film_uC_per_cm2": 47.4, "its_PBEsol_optical_permittivity": 5.21}, "the_electrodes": {"crystal": "bcc Mo", "face": "Mo(110)", "r²SCAN+rVV10_bulk_a_b_c_A": [3.14, 3.14, 3.14], "principal_strains_to_fit_the_film_percent": [4.6, 2.7], "atomic_planes": 5, "atoms_in_its_first_plane": {"Mo": 11}}, "on_switching": {"about": "The downward state is the upward one inverted. Each polarity has its own lowest interfaces, so these include any change in their bonding or registry, which a real electrode may not follow. The effective screening length is ε₀ times the barrier's change over the displacement field's, and is negative where that bonding outweighs the imperfect screening.", "either_electrode": {"electron_barrier_with_the_polarisation_pointing_away_less_towards_it_eV": {"r²SCAN+rVV10": -0.14, "PBEsol": -0.15, "LDA": -0.15, "RPBE": -0.15, "TASK": -0.13, "the_methods_agree_in_sign": "yes", "PBEsol_on_a_finer_k-mesh": -0.16}, "r²SCAN+rVV10_effective_screening_length_A": -0.012}}, "polarised_upwards": {"outcome": "It stays polar, with 102% of the bulk's polarisation across its middle.", "between_the_outermost_cation_planes_A": 17.32, "barriers_at_the_bottom_and_top_eV": {"HSE06's edges on r²SCAN+rVV10's line-up": {"for_electrons": [1.87, 2.01], "for_holes": [3.85, 3.72]}, "r²SCAN+rVV10": {"for_electrons": [1.44, 1.58], "for_holes": [3.12, 2.99]}, "PBEsol": {"for_electrons": [1.21, 1.37], "for_holes": [2.8, 2.65]}, "LDA": {"for_electrons": [1.17, 1.32], "for_holes": [2.8, 2.65]}, "RPBE": {"for_electrons": [1.28, 1.43], "for_holes": [2.85, 2.7]}, "TASK": {"for_electrons": [1.75, 1.88], "for_holes": [3.56, 3.42]}, "PBEsol_on_a_finer_k-mesh": {"for_electrons": [1.21, 1.37], "for_holes": [2.8, 2.64]}}, "upward_field_in_the_film_MV_per_cm": {"r²SCAN+rVV10": 0.8, "PBEsol": 0.9, "LDA": 0.9, "RPBE": 0.9, "TASK": 0.8}, "r²SCAN+rVV10_in_the_middle": {"upward_polarisation_of_its_structure_at_no_field_uC_per_cm2": 48.4, "upward_displacement_field_uC_per_cm2": 48.7, "strain_across_the_film_percent": -0.2}, "r²SCAN+rVV10_cation_planes_from_the_bottom": {"height_A": [0.0, 2.45, 4.96, 7.46, 9.96, 12.45, 14.93, 17.32], "cations'_offset_above_their_layer's_anions_A": [null, 0.26, 0.27, 0.27, 0.28, 0.28, 0.29, null], "that_offset_in_the_bulk_A": [0.27, 0.27, 0.27, 0.27, 0.27, 0.27, 0.27, 0.27], "states_at_the_Fermi_level_per_eV_and_cation": [0.1, 0.0064, 0.00035, 3.6e-05, 7.5e-05, 0.00099, 0.012, 0.19], "cations'_mean_Bader_charge_e": [2.43, 2.67, 2.67, 2.67, 2.67, 2.67, 2.66, 2.27]}, "r²SCAN+rVV10_interfaces": {"bottom": {"outermost_cations_to_the_electrode's_first_plane_A": 2.75, "that_plane's_buckling_A": 0.28, "outermost_non-metals'_heights_beyond_those_cations_A": {"O": [1.14, 1.17, 1.2, 1.34, 1.35, 1.47]}, "contacts_from_the_film_to_the_electrode": [{"pair": "O–Mo", "per_nm2": 18.2, "shortest_and_mean_A": [2.05, 2.19]}, {"pair": "Hf–Mo", "per_nm2": 12.1, "shortest_and_mean_A": [2.92, 3.41]}, {"pair": "Zr–Mo", "per_nm2": 13.3, "shortest_and_mean_A": [2.93, 3.4]}], "Bader_charge_of_the_electrode's_nearer_half_e_per_nm2": 2.97, "outermost_non-metals'_mean_Bader_charges_e": {"O": -1.24}, "search": "PET-MAD relaxed 192 structures, and DFT tried 4. In J/m² over the chosen one they had 0.00, 0.02, 0.06, 0.10 in r²SCAN+rVV10, roughly, and 0.00, 0.02, 0.05, 0.07 on PET-MAD."}, "top": {"outermost_cations_to_the_electrode's_first_plane_A": 2.51, "that_plane's_buckling_A": 0.36, "outermost_non-metals'_heights_beyond_those_cations_A": {"O": [0.2, 0.2, 0.47, 0.79, 1.01, 1.06]}, "contacts_from_the_film_to_the_electrode": [{"pair": "O–Mo", "per_nm2": 13.3, "shortest_and_mean_A": [2.13, 2.23]}, {"pair": "Zr–Mo", "per_nm2": 15.8, "shortest_and_mean_A": [2.73, 3.28]}, {"pair": "Hf–Mo", "per_nm2": 13.3, "shortest_and_mean_A": [2.83, 3.25]}], "the_film_is_reconstructed_here": "Its atoms under the outermost cations lie up to 0.5 Å from the bulk's sites.", "Bader_charge_of_the_electrode's_nearer_half_e_per_nm2": 0.58, "outermost_non-metals'_mean_Bader_charges_e": {"O": -1.28}, "search": "PET-MAD relaxed 192 structures, and DFT tried 4. In J/m² over the chosen one they had 0.05, 0.11, 0.00, 0.04 in r²SCAN+rVV10, roughly, and -0.07, -0.04, 0.00, 0.03 on PET-MAD."}}, "r²SCAN+rVV10_structure": {"formula": "O96Hf24Zr24Mo55", "cell_A": [[5.35, 0.0, 0.0], [0.005, 15.407, 0.0], [0.745, -7.08, 31.093]], "only_these_atoms_are_printed": "those from 0.7 Å inside the outermost cations' planes to 3.7 Å outside", "atoms_x_y_z_A": "Mo 3.49 13.43 -2.91; Mo 0.73 14.99 -2.88; Mo 2.17 6.49 -2.85; Mo 5.04 5.13 -2.83; Mo 3.96 10.84 -2.80; Mo 2.50 3.61 -2.70; Mo 1.56 9.56 -2.69; Mo 1.00 12.12 -2.69; Mo 3.08 0.83 -2.66; Mo 4.45 7.84 -2.65; Mo 5.32 2.19 -2.63; O 1.37 5.11 -1.47; O 4.27 3.81 -1.35; O 3.48 9.36 -1.34; O 0.76 13.73 -1.20; O 3.42 14.59 -1.17; O 0.67 8.55 -1.14; Hf 5.18 15.28 -0.05; Zr 2.51 7.81 -0.03; Zr 2.50 12.96 -0.03; Hf 5.20 10.20 -0.01; Zr 2.65 2.57 0.03; Hf 5.25 5.11 0.09; O 0.84 1.59 0.62; O 3.50 6.11 0.66; O 3.50 11.26 0.69; Hf 5.22 12.63 17.15; Hf 0.20 2.69 17.32; Hf 0.10 7.76 17.33; Zr 2.60 10.31 17.33; Zr 2.82 0.10 17.37; Zr 2.87 4.92 17.41; O 2.16 2.03 17.52; O 4.84 0.79 17.52; O 4.28 6.26 17.78; O 1.58 6.49 18.11; O 4.40 10.88 18.33; O 1.58 12.03 18.37; Mo 2.32 2.37 19.66; Mo 5.14 0.73 19.68; Mo 3.42 12.24 19.78; Mo 1.49 7.90 19.79; Mo 0.88 10.59 19.80; Mo 3.85 9.28 19.84; Mo 1.63 5.10 19.85; Mo 0.62 13.49 19.86; Mo 4.62 3.67 19.88; Mo 4.25 6.49 19.90; Mo 2.94 14.86 20.01"}}, "run_times": ["r²SCAN+rVV10 relaxation of the film's bulk crystal in VASP, 2 runs (12 atoms): 898 to 974 s each on 32 vCPUs (AMD EPYC).", "r²SCAN+rVV10, PBEsol, LDA, RPBE, TASK band edges of the film's bulk crystal in VASP (12 atoms): 110 s on 32 vCPUs (Intel Xeon).", "HSE06 band edges of the film's bulk crystal in VASP (12 atoms): 2,811 s on 32 vCPUs (AMD EPYC).", "r²SCAN+rVV10 Berry phases and PBEsol optical permittivity of the film's bulk crystal in VASP (12 atoms): 1,101 s on 32 vCPUs (AMD EPYC).", "r²SCAN+rVV10 relaxation of an electrode's bulk crystal in VASP (2 atoms): 164 s on 16 vCPUs (AMD EPYC).", "search for an interface's structure with the learned potential PET-MAD, 2 runs (127 atoms): 752 to 757 s each on 32 vCPUs (AMD EPYC).", "first relaxation of a capacitor with the learned potential PET-MAD, 8 runs (163 to 199 atoms): 17 to 27 s each on 8 vCPUs (AMD EPYC).", "r²SCAN+rVV10 relaxation of a capacitor in VASP, with steps from PET-MAD, 8 runs (163 to 199 atoms): 1,512 to 5,519 s each on 32 vCPUs (AMD EPYC, Intel Xeon).", "r²SCAN+rVV10 single point of a capacitor in VASP, with Bader charges by critic2 (199 atoms): 1,965 s on 32 vCPUs (AMD EPYC).", "PBEsol, LDA, RPBE single points of a capacitor in VASP (199 atoms): 2,175 s on 32 vCPUs (AMD EPYC).", "PBEsol single point of a capacitor in VASP (199 atoms): 1,116 s on 32 vCPUs (AMD EPYC).", "r²SCAN+rVV10 single point of a capacitor with spin in VASP (199 atoms): 4,440 s on 32 vCPUs (Intel Xeon).", "TASK single point of a capacitor in VASP (199 atoms): 2,299 s on 32 vCPUs (Intel Xeon).", "r²SCAN+rVV10 band edges and Berry phase of a crystal that repeats the film's middle in VASP (12 atoms): 97 s on 32 vCPUs (Intel Xeon)."]}